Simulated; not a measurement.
{"formula": "TiMnB", "space_group": "P-62m", "property": "plasma frequency and Fermi velocity", "method": {"name": "r²SCAN", "program": "The DFT code and BoltzTraP2 26.3.1", "known_error": "In our tests on 28 metals, its plasma frequencies missed the measured ones by 13% in the median and were mostly too high, most of all in the magnets Fe and FeSn, at 1.7 and 2.6 times the measured."}, "notes": ["BoltzTraP2 interpolated the bands from 176 irreducible k-points. The sums over the Fermi surface are at 300 K, without spin–orbit coupling. The plasma frequency is Drude's, unscreened. All electrons are taken to have one mean free path λ, which isn't calculated. Correlations that make electrons heavier are left out.", "These are the figures of the magnetic order that is given, and can change much with that order.", "The remaining notes are on the crystal's structure and ground state.", "r²SCAN can give a metal moments that are too large, or that the real one lacks, and can choose the wrong order."], "caution": "Some of these results are doubtful; see the notes after them.", "values": {"plasma_frequency_eV": 3.72, "rms_fermi_velocity_1e5_m_per_s": 3.9, "resistivity_times_mean_free_path_1e-16_ohm_m2": 15.2, "lowest_plasma_frequency_eV": 1.74, "highest_plasma_frequency_eV": 5.96, "resistivity_times_mean_free_path_along_best_axis_1e-16_ohm_m2": 6.41, "resistivity_times_mean_free_path_along_worst_axis_1e-16_ohm_m2": 47.7, "spin_polarisation_of_current_percent": 52}, "structure": {"cell": {"a": 5.968, "c": 3.161}, "sites": [["Ti", "3f", 0.4108, 0, 0], ["Mn", "3g", 0.7551, 0, 0.5], ["B", "1a", 0, 0, 0], ["B", "2d", "1/3", "2/3", 0.5]], "relaxed_in": "r²SCAN", "starting_structure": "a calculated one from the Open Quantum Materials Database"}, "ground_state": {"method": "r²SCAN", "program": "dft", "energy_above_hull_meV_per_atom": 45, "magnetic_order": "ferromagnetic"}, "notes_on_the_results": {"notes": ["The plasma frequency is 1.74 eV in the ab plane and 5.96 along c, with a root mean square of 3.72.", "The resistivity times λ is 47.7 × 10⁻¹⁶ Ω m² in the ab plane and 6.41 along c, with a harmonic mean of 15.2.", "The mean plasma frequency is 3.25 eV for the majority spin and 1.82 eV for the minority spin, which add in squares. In these sums the two spins have 0.21 and 0.17 states per eV and atom, with root-mean-square velocities of 4.58 and 2.86 × 10⁵ m/s. With one relaxation time, the current's spin polarisation is 52%, in favour of the majority spin.", "Its free electrons move almost only along one direction. Such a metal often opens a gap by a Peierls distortion, which needs a larger cell or less symmetry than the relaxation allows."]}, "run_times": {"this_property": ["r²SCAN single point with band energies, 3 runs (9 atoms, 1,296 k-points, spin-polarised): from 16 s (bands at 80 k-points) to 23 s (bands at 320 k-points) on 16 vCPUs (AMD EPYC), summing to 56 s.", "BoltzTraP2, band interpolation and Boltzmann transport, 2 runs (9 atoms, 13 bands): 8 s (80 irreducible k-points) and 8 s (176 irreducible k-points) on 4 vCPUs (AMD EPYC).", "Together these used 16 vCPU-minutes."]}}